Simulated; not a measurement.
{"formula": "MoRu", "space_group": "Cmmm", "property": "plasma frequency and Fermi velocity", "method": {"name": "r²SCAN", "program": "The DFT code and BoltzTraP2 26.3.1", "known_error": "In our tests on 28 metals, its plasma frequencies missed the measured ones by 13% in the median and were mostly too high, most of all in the magnets Fe and FeSn, at 1.7 and 2.6 times the measured."}, "notes": ["BoltzTraP2 interpolated the bands from 553 irreducible k-points. The sums over the Fermi surface are at 300 K, without spin–orbit coupling. The plasma frequency is Drude's, unscreened. All electrons are taken to have one mean free path λ, which isn't calculated. Correlations that make electrons heavier are left out."], "values": {"plasma_frequency_eV": 5.06, "rms_fermi_velocity_1e5_m_per_s": 5.54, "resistivity_times_mean_free_path_1e-16_ohm_m2": 11.7, "lowest_plasma_frequency_eV": 4.29, "highest_plasma_frequency_eV": 5.81, "resistivity_times_mean_free_path_along_best_axis_1e-16_ohm_m2": 8.44, "resistivity_times_mean_free_path_along_worst_axis_1e-16_ohm_m2": 16.3}, "structure": {"cell": {"a": 6.055, "b": 6.733, "c": 2.869}, "sites": [["Mo", "4g", 0.2062, 0, 0], ["Ru", "4j", 0, 0.2855, 0.5]], "relaxed_in": "r²SCAN", "starting_structure": "a calculated one from the Alexandria database"}, "ground_state": {"method": "r²SCAN", "program": "dft", "energy_above_hull_meV_per_atom": 47, "magnetic_order": "none"}, "notes_on_the_results": {"notes": ["The plasma frequency is 5.81 eV along c, 4.96 along a and 4.29 along b, with a root mean square of 5.06. On their own k-mesh, these sums have 0.47 states per eV and atom at the Fermi level.", "The resistivity times λ is 8.44 × 10⁻¹⁶ Ω m² along c, 12.9 along a and 16.3 along b, with a harmonic mean of 11.7."]}, "run_times": {"this_property": ["r²SCAN single point with band energies, 3 runs (4 atoms, 784 k-points): from 9 s (bands at 204 k-points) to 20 s (bands at 320 k-points) on 4 vCPUs, summing to 40 s.", "BoltzTraP2, band interpolation and Boltzmann transport, 2 runs (4 atoms, 7 bands): 9 s (204 irreducible k-points) and 12 s (553 irreducible k-points) on 4 vCPUs (AMD EPYC).", "Together these used 4.1 vCPU-minutes."]}}